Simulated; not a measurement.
{"formula": "Ca2PuZrN4", "space_group": "P2/m", "property": "electric field gradients and quadrupole couplings", "method": {"name": "r²SCAN", "program": "dft", "known_error": "In our tests on 74 crystals, none a known magnet or with a U, 83 quadrupole couplings lay typically 10% from the measured ones, but small ones can be far off, and in four salts with nearly degenerate d orbitals Fe's Mössbauer splittings were mostly 1.6 to 3 times too large."}, "notes": ["The gradients are for atoms at rest. Vzz is the tensor's principal value of largest size. A coupling is the size of eQVzz/h, for the isotope's tabulated quadrupole moment Q (Stone, IAEA, INDC(NDS)-0833, 2021). A site's number counts its element's sites in the structure's order.", "Spin–orbit coupling is left out, which can move the gradients at and beside Pu. In our tests it moved some heavy elements' by next to nothing, and Bi's in Bi₂Se₃ by over half.", "The gradients are those of the magnetic state, whose order, uneven filling of the orbitals or slight distortion can give a site a gradient or an asymmetry that the structure's symmetry forbids. Where it makes a site's atoms differ, the largest is given. An NQR line leaves out the hyperfine field of that order, which would split it.", "The remaining notes are on the crystal's structure and ground state.", "A partly filled 5f shell has several states in r²SCAN, and a calculation can end in one that is up to 0.1 eV per atom above the lowest, with another gap and another ranking of the magnetic orders.", "r²SCAN puts the filled 5f levels of plutonium too high and the empty ones too low, so the real gap may be much wider than r²SCAN's.", "The ground state's two gaps alone don't show whether spin–orbit coupling has inverted the bands.", "With spin–orbit coupling a gap in r²SCAN is usually too narrow, unless the bands are inverted, so it needn't be nearer the real one than the gap without.", "r²SCAN can choose the wrong magnetic order, or give one to a crystal that really has none."], "caution": "The crystal's structure or ground state is in some doubt; see the notes after the results.", "structure": {"cell": {"a": 5.907, "b": 3.401, "c": 5.966, "beta": 109.19}, "sites": [["Ca", "1a", 0, 0, 0], ["Ca", "1e", 0.5, 0.5, 0], ["Pu", "1f", 0, 0.5, 0.5], ["Zr", "1g", 0.5, 0, 0.5], ["N", "2m", 0.2483, 0, 0.7161], ["N", "2n", 0.2679, 0.5, 0.2823]], "relaxed_in": "r²SCAN", "starting_structure": "a calculated one from the Alexandria database"}, "values": {"sites": {"Ca1": {"Vzz_1e21_V_per_m2": -1.52, "asymmetry": 0.34, "isotope": "43Ca", "quadrupole_coupling_size_MHz": 1.5, "highest_NQR_line_MHz": 0.317}, "Ca2": {"Vzz_1e21_V_per_m2": -2.16, "asymmetry": 0.07, "isotope": "43Ca", "quadrupole_coupling_size_MHz": 2.13, "highest_NQR_line_MHz": 0.457}, "Pu": {"Vzz_1e21_V_per_m2": null}, "Zr": {"Vzz_1e21_V_per_m2": 3.66, "asymmetry": 0.53, "isotope": "91Zr", "quadrupole_coupling_size_MHz": 15.6, "highest_NQR_line_MHz": 4.45}, "N1": {"Vzz_1e21_V_per_m2": -0.67, "asymmetry": 0.76, "Vzz_axis": "along b", "isotope": "14N", "quadrupole_coupling_size_MHz": 0.332, "highest_NQR_line_MHz": 0.312}, "N2": {"Vzz_1e21_V_per_m2": -0.5, "asymmetry": 0.2, "Vzz_axis": "at 72° to its shortest bond (to Zr)", "isotope": "14N", "quadrupole_coupling_size_MHz": 0.248, "highest_NQR_line_MHz": 0.198}}}, "ground_state": {"method": "r²SCAN", "program": "dft", "energy_above_hull_meV_per_atom": 8, "magnetic_order": "antiferromagnetic", "kind_of_order_is_decided_in_this_method": false}, "notes_on_the_results": {"notes": ["In 10²¹ V/m², Vzz comes out as +40.5 (asymmetry 0.64) at Pu. That isn't given as a value, since the f shell may be partly filled, and this calculation can't be relied on for which of its orbitals are filled.", "By Löwdin's projections, N1's p orbital along the axis of Vzz holds 1.39 electrons, and the two across it 1.38 each on average; N2's p orbital along the axis of Vzz holds 1.41 electrons, and the two across it 1.41 each on average. These counts move charge from anions to cations, so they compare only between sites with like neighbours, and to about 0.03 electron. In our tests an imbalance of under 0.2 electron followed the gradient poorly.", "The remaining notes are on the crystal's structure and ground state.", "The ground state's moments on plutonium are the spins alone, without the orbital moments that spin–orbit coupling brings. The real moments on plutonium, and their order, may be quite different, or they may vanish.", "The magnetic order is undecided, since the lowest states are too close to rank with confidence.", "The gap depends on the order: in r²SCAN and on the same k-points, another state, with a net moment of 4.0 μB per formula unit, has no gap."]}, "run_times": {"this_property": ["r²SCAN single point with electric field gradients (16 atoms, 384 k-points, spin-polarised): 4.0 min on 16 vCPUs (Intel Xeon).", "r²SCAN single point (16 atoms, 384 k-points, spin-polarised): 3.0 min on 16 vCPUs (Intel Xeon).", "Together these used 1.9 vCPU-hours."]}}